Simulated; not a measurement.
{"formula": "CaTiTeO6", "space_group": "P312", "property": "point defect", "of": {"defect": "Te on Ti's site"}, "method": {"name": "HSE06 supercell at one k-point, with the atoms held where r²SCAN left them after a search in PBEsol, and corrected for its size", "program": "VASP 6.6.1, with our DFT code for the band gap and the permittivities, and pydefect 0.10.1 for the correction"}, "notes": ["Charges from +2 to 0 were calculated, in a supercell of 72 atoms whose images lie 10.0 Å apart. There, at one mean-value k-point, away from Γ, VASP relaxed ten defect structures with PBEsol, and then, with r²SCAN, the best at each charge that the defect held. A relaxation stops, often at its first step in the second functional, once it is predicted to gain under 4 meV more in the first or 8 meV in the second, and that gain is counted. One that runs out of steps may have up to 50 meV left. The size correction (after Kumagai and Oba) uses a static permittivity of 9.3 to 15.8 by axis.", "VASP then ran HSE06 on three of the defect's structures and on the perfect cell, with the atoms held. Those are the states that were stable in r²SCAN or might become so, and the hybrid hasn't tested any other charge. The valence-band top is the perfect cell's highest level, moved by r²SCAN's step from its k-point to the true top, and the gap of 4.3 eV is HSE06's by our DFT code. These values leave out spin–orbit coupling, which hardly changes the ground state's gap.", "Only the nearest neighbours are listed, so longer bonds may be left out.", "In such a compound of Ti, HSE06's gap may be too wide as well as too narrow, and the levels' depths err with it.", "The remaining notes are on the crystal's structure and ground state.", "In a wide-gap oxide of Ti, V, Nb, Ta, Mo or W, the gap in r²SCAN is typically 0 to 15% below the measured edge of absorption, by our tests."], "caution": "Some of these results are doubtful; see the notes after them.", "structure": {"cell": {"a": 5.16, "c": 5.007}, "sites": [["Ca", "1a", 0, 0, 0], ["Ti", "1d", "1/3", "2/3", 0.5], ["Te", "1f", "2/3", "1/3", 0.5], ["O", "6l", 0.3758, 0.0061, 0.7131]], "relaxed_in": "r²SCAN", "starting_structure": "a calculated one, made by putting other elements into a structure from the Materials Project or the Crystallography Open Database and relaxing it with the learned potential PET-OMat"}, "values": {"host_band_gap_eV": 4.29, "stable_charges": [2, 0], "further_charges_may_be_stable": true, "transition_levels": [{"charges": "+2/0", "above_valence_band_eV": 2.97, "below_conduction_band_eV": 1.32}]}, "ground_state": {"method": "r²SCAN", "program": "our DFT code", "energy_above_hull_meV_per_atom": 0, "magnetic_order": "none"}, "notes_on_the_results": {"notes": ["As the Fermi level rises through the gap, the defect's charge goes from +2 to 0. (+2/0) lies 2.97 eV above the valence-band top and 1.32 eV below the conduction-band bottom. It takes more than one electron at once (negative U), and there the charge +1 lies 0.13 eV higher. No negative state was found to be stable in the gap.", "Counting from the valence-band top, the study from r²SCAN's energies, in the same gap, has (+2/0) at 3.01 eV.", "At a charge of +2, it has 6 O at 1.92 Å, where Ti had 6 O at 1.97 Å. At a charge of 0, it has 6 O at 2.05 to 2.22 Å, where Ti had 6 O at 1.97 Å, and lies 0.3 Å off the site.", "No run was made at a negative charge, since the search stops where PBEsol shows no level of the defect's own for more electrons, so such a state isn't ruled out."], "on_the_method": {"known_error": "This sort of defect wasn't checked systematically, but donors' levels deeper than 0.1 eV were 0.3 eV from measured ones on average, and anion vacancies' 0.5 eV."}}, "run_times": {"this_property": ["Our DFT code, r²SCAN single point (9 atoms, 96 k-points): 6 s on 4 vCPUs (AMD EPYC).", "Our DFT code, HSE06 single point with band energies (9 atoms, 4×4×4 k-mesh, bands at 2 k-points): 20 s on 16 vCPUs (AMD EPYC).", "Our DFT code, r²SCAN single point with band energies (9 atoms, 6×6×6 k-mesh, bands at 4 k-points): 8 s on 4 vCPUs (AMD EPYC).", "Our DFT code, r²SCAN DFPT Γ-point phonons, permittivity and Born charges with their ground state (9 atoms, 96 k-points, further k-points of its own for the field's response): 18 s on 16 vCPUs (AMD EPYC).", "pydefect, finite-size charge corrections, 10 runs: 2 to 4 s each on 4 vCPUs, summing to 27 s.", "Its runs, timed or not, include those on the perfect crystal, and the semilocal search for the defect's structures."]}}